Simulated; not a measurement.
{"formula": "CuS3O9", "space_group": "Cc", "property": "lattice thermal conductivity", "of": {"temperature_K": 300}, "method": {"name": "the phonons' Boltzmann equation with three-phonon, four-phonon and isotope scattering but none by spins, and wave-like tunnelling between branches, on forces from r²SCAN", "program": "The DFT code, phono3py 4.13 and FourPhonon 1.3, with our own scripts for the force constants", "known_error": "In our tests near 300 K, some in PBEsol, crystals that were too anharmonic for this method or had imaginary modes came out at 0.3 to 4 times the measured value."}, "notes": ["The crystal is taken as perfectly ordered, and any mixing of its elements on one kind of site, as in a solid solution, would usually lower the conductivity, and greatly if their masses differ widely.", "An element's sites are numbered in the order in which the structure lists them.", "Wavevectors q are in the reciprocal axes of the conventional cell.", "The remaining notes are on the crystal's structure and ground state.", "r²SCAN binds monovalent Cu in oxides too weakly against divalent Cu and the metal, by about 0.1 eV for each Cu atom in our test against measurement. So it makes Cu₂O unstable against CuO and Cu, though the real one is stable.", "r²SCAN can choose the wrong magnetic order, or give one to a crystal that really has none."], "caution": "Some of these results are doubtful; see the notes after them.", "values": {"conductivity_W_per_m_K": null}, "structure": {"cell": {"a": 13.399, "b": 7.485, "c": 8.819, "beta": 126.75}, "sites": [["Cu", "4a", 0, 0.2422, 0], ["S", "4a", 0.1026, 0.457, 0.8038], ["S", "4a", 0.2379, 0.039, 0.7593], ["S", "4a", 0.364, 0.4897, 0.6234], ["O", "4a", 0.0514, 0.3308, 0.6548], ["O", "4a", 0.0801, 0.3531, 0.251], ["O", "4a", 0.0824, 0.4232, 0.947], ["O", "4a", 0.1643, 0.0405, 0.0726], ["O", "4a", 0.253, 0.4335, 0.9143], ["O", "4a", 0.3202, 0.3352, 0.6608], ["O", "4a", 0.3321, 0.0756, 0.4106], ["O", "4a", 0.3925, 0.3534, 0.2418], ["O", "4a", 0.4629, 0.46, 0.601]], "relaxed_in": "r²SCAN", "starting_structure": "a calculated one from the Alexandria database"}, "ground_state": {"method": "r²SCAN", "program": "dft", "energy_above_hull_meV_per_atom": 29, "magnetic_order": "antiferromagnetic"}, "notes_on_the_results": {"notes": ["The conductivity isn't settled, since the calculation gives its phonons a mean width of 46.1% of their frequencies, counting none as over 100%, which is too wide for the method, whose limit is 8%. That width may be the method's error, since the crystal has stiff bonds, with phonons up to 1369 cm⁻¹, and where such bonds swing, as in a molecular ion, this method can overstate four-phonon scattering. Without four-phonon scattering, whose calculated rates are unsure once they are so high, the mean width would be 5.2%. The fitted force constants give no imaginary phonon.", "The solution itself came to 0.98 W/(m K), as a mean over directions. That and the figures below may be far off, and count as no values. In our tests, crystals that were too anharmonic mostly came out at 0.4 to 0.9 times their measured conductivities, but CuI at 4 times. The force constants were fitted to the forces in 70 randomly displaced supercells, with Born charges found by perturbation theory with PBEsol+U, on the crystal as relaxed in that, with a U of 7 eV on Cu.", "By direction, the solution came to 0.66 W/(m K) along a, 0.90 along b and 1.03 along c, and its principal values are 0.65, 0.90 and 1.38. The lowest lies 7° from a.", "The forces are those of the antiferromagnetic state that was calculated, at 0 K. Its spins then have less symmetry than the crystal, so the fit averages the force constants over their domains, and misses the harmonic forces by 0.9%. Heat that the spins carry is left out, and so is their scattering of phonons. That scattering would lower the lattice's part, above all where the spins are disordered. In our test at 300 K, MnF₂, MnO and MnTe, and NiO and Fe₂O₃ with a U, came out at 0.7 to 1.4 times their measured conductivities, but Cr₂O₃ at 3.4 times.", "The heat capacity is 2.03 MJ/(m³ K). In displacements as large as classical thermal motion's, the cubic forces are 14% of the harmonic ones. The strongest bonds set that figure, which says little of a loosely held atom. Over all the modes, most of which carry little heat, the phonons' widths are on average 46.1% of their frequencies, and would be 5.2% without four-phonon scattering. Four-phonon collisions make 54% of the scattering of those that carry the heat.", "Half of the heat is carried by phonons below 245 cm⁻¹, and nine tenths below 748, in a spectrum that reaches 1369 and whose widest gap runs from 796 to 1020. Half is carried by free paths of over 0.51 nm, in modes that hold 2.7% of the heat capacity. Half is carried by phonons that are faster than 1.8 km/s, and half by those that live longer than 0.33 ps. These medians follow whichever modes still carry the heat, so more scattering can raise them. Those figures are of the mean over directions. In the worst one, half of the heat is carried by modes that hold 0.45% of the heat capacity, and the carriers' velocities have a median component that way of 1.6 km/s, and their lifetimes a median of 0.38 ps. In the best, those are 1.8%, 1.3 km/s and 0.30 ps.", "By frequency, in steps of 100 cm⁻¹ from zero, the shares of the heat are 40, 4, 19, 5, 5, 14, 0 and 9%, with 3% above 800. By branch, counted from the lowest at each wavevector, the first 6 carry 14, 14, 8, 1, 1 and 1%, and the other 72 together 61%.", "These are the 8 modes with the largest shares of the heat on this mesh of 210 wavevectors, each with its number of equivalent wavevectors, its frequency, speed and lifetime, and their joint share: branch 1 at q = (1/3, 0, −1/5), ×2, 11 cm⁻¹, 3.8 km/s, 1.5 ps, 5.3%; branch 3 at q = (1/3, 0, −1/5), ×2, 39 cm⁻¹, 4.0 km/s, 0.87 ps, 3.5%; branch 2 at q = (1/3, 1/7, −1/5), ×4, 26 cm⁻¹, 2.3 km/s, 1.2 ps, 2.6%; branch 2 at q = (1/3, 0, −1/5), ×2, 22 cm⁻¹, 2.5 km/s, 1.4 ps, 2.2%; branch 2 at q = (1/3, 0, 0), ×2, 23 cm⁻¹, 1.9 km/s, 2.0 ps, 1.9%; branch 3 at q = (0, 1/7, 0), ×2, 28 cm⁻¹, 4.2 km/s, 0.52 ps, 1.5%; branch 2 at q = (0, 1/7, 0), ×2, 18 cm⁻¹, 2.8 km/s, 0.95 ps, 1.3%; branch 1 at q = (0, 1/7, 1/5), ×4, 18 cm⁻¹, 2.2 km/s, 0.62 ps, 1.2%. The modes nearest Γ also stand for the longer waves that the mesh misses, so their shares, and those of the lowest frequencies, depend on the mesh. The four-phonon rates are sampled at random, so the lifetime and share of a mode that is scattered mostly that way can be far off.", "It would be 42% higher without four-phonon scattering, the same with one isotope of each element, and the same by relaxation times, which treat every collision as resisting the flow. Tunnelling between modes gives 91% of it, or 0.89 W/(m K), which is left out of the shares of the heat above. In grains of 100 nm, whose walls scatter every phonon, it is 0.98 W/(m K), or 100% as much. That includes 0.89 W/(m K) of tunnelling, which was calculated again with the walls' scattering added to the modes' widths. Of the heat in those grains, tunnelling aside, half is carried below 245 cm⁻¹ and nine tenths below 749, and the lowest three branches carry 35%. With tunnelling, the conductivity within such a grain is 0.66 W/(m K) along a, 0.90 along b and 1.03 along c. Tunnelling isn't calculated again for the mean values without four-phonon scattering and with one isotope of each element, but is held at 0.89 W/(m K).", "By the fitted force constants, the lowest optical mode at Γ is 58 cm⁻¹, with 61% of its kinetic energy on O (19% on O5 and 11% on O3), 21% on Cu and 18% on S (11% on S2); and the lowest mode of the waves that double the cell, at q = (1/2, 1/2, 0), is 30 cm⁻¹, with 56% of its kinetic energy on O, 27% on S (13% on S3 and 10% on S1) and 17% on Cu. Under 40 cm⁻¹ the fit can be off by tens of cm⁻¹, and can hide a weak instability. A mode can be low because its atoms are heavy, so these shares needn't show which atom is held most loosely.", "At 300 K its phonons are strongly damped. Heat then also shifts their frequencies, which is left out, and can change the value by a third or more. The widths and the four-phonon share may be too high, and the conductivity too low, since the crystal has stiff bonds, with phonons up to 1369 cm⁻¹, and where such bonds swing, as in a molecular ion, this method can overstate four-phonon scattering.", "A separate calculation of its harmonic spectrum, by frozen waves, found no imaginary mode at its own wavevectors.", "The remaining notes are on the crystal's structure and ground state.", "Without a U, the gap in r²SCAN of a compound with moments on an open d shell can be several times too narrow."]}, "run_times": {"this_property": ["Drawing of randomly displaced supercells: 7 s on 4 vCPUs (AMD EPYC).", "r²SCAN single point, 74 runs (spin-polarised): from 44 s (156 atoms, 4 k-points) to 8.7 min (260 atoms, 2×2×2 k-mesh) on 16 vCPUs, summing to 2.3 h.", "PBEsol+U single point, 3 runs (52 atoms, spin-polarised): from 23 s (18 k-points) to 87 s (75 k-points) on 16 vCPUs (AMD EPYC), summing to 2.3 min.", "PBEsol+U search for the lowest filling of the orbitals (52 atoms, 4 k-points, spin-polarised, light settings): 65 s on 4 vCPUs (AMD EPYC).", "PBEsol+U relaxation (52 atoms, 18 k-points, spin-polarised, 10 steps): 85 s on 16 vCPUs (AMD EPYC).", "PBEsol+U single point with band energies, 2 runs (52 atoms, 75 k-points, spin-polarised): 2.5 min (bands at 53 k-points) and 3.7 min (bands at 96 k-points) on 16 vCPUs (AMD EPYC).", "PBEsol+U DFPT permittivity and Born charges with their ground state (52 atoms, 24 k-points, further k-points of its own for the field's response, spin-polarised): 4.0 min on 16 vCPUs (AMD EPYC).", "phono3py and FourPhonon, phonon Boltzmann transport with three-phonon scattering and randomly sampled four-phonon processes, after a fit of force constants to given forces (26 atoms, 210 three-phonon q-points): 21 min on 16 vCPUs (Intel Xeon).", "Together these used 46 vCPU-hours."]}}